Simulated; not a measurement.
{"formula": "LiFeO2", "space_group": "I4_1/amd", "property": "refractive index and optical absorption", "method": {"name": "r²SCAN+U by independent particles, moved to HSE06's gap, without excitons, local fields, phonons or spin–orbit coupling", "program": "dft", "known_error": "We have no test on magnets, and in our tests on 54 other crystals with direct gaps over 1.2 eV, it missed the refractive index measured below the gap by 3% on average."}, "notes": ["In a magnet one shift for all transitions is crude, and those within an ion's own shell, which colour many such crystals, are missing. Its magnetic order, with its orbitals, has less symmetry than the given structure, and so adds to any difference between polarisations. Domains, or warmth, would average that part out.", "The onsets share the error of HSE06's gap. In our tests on 44 magnetic insulators of 3d metals, HSE06 missed the measured gap, mostly an edge of absorption, by 0.7 eV on average, and was usually too wide.", "The remaining notes are on the crystal's structure and ground state.", "In our tests on oxides, the gap in r²SCAN with a U missed measured ones by 0.5 eV on average, and was about as often too wide as too narrow.", "r²SCAN+U can choose the wrong magnetic order, or give one to a crystal that really has none."], "caution": "Some of these results are doubtful; see the notes after them.", "values": {"refractive_index_at_long_wavelengths": 2.17, "electronic_permittivity": 4.72, "refractive_index_at_589_nm": 2.28, "refractive_index_at_589_nm_by_polarisation": {"across c": 2.32, "along c": 2.19}, "birefringence_at_long_wavelengths": 0.099, "birefringence_at_589_nm": 0.13, "abbe_number": 15, "onset_of_direct_absorption_at_1_per_μm_eV": 3.55, "onset_above_band_gap_eV": 0.13, "onset_of_direct_absorption_at_10_per_μm_eV": 3.7, "direct_absorption_at_589_nm_per_μm": 0, "efficiency_of_an_ideal_solar_cell_0.5_μm_thick_by_direct_absorption_percent": 1.0}, "measured": ["Measured on LiFeO2 (phase not stated): refractive index 2.14 (at 589 nm).", "Measured on LiFeO2 (phase not stated): refractive index 2.4 (at 589 nm).", "Measured on LiFeO2 (cubic, Fm-3m): refractive index 2.4 (single crystal, at 671 nm)."], "structure": {"origin_choice": 2, "cell": {"a": 4.05, "c": 8.733}, "sites": [["Li", "4a", 0, 0.75, 0.125], ["Fe", "4b", 0, 0.25, 0.375], ["O", "8e", 0, 0.25, 0.1433]], "relaxed_in": "r²SCAN+U (U = 2.5 eV on Fe)", "starting_structure": "a calculated one from the Materials Project"}, "ground_state": {"method": "r²SCAN+U", "program": "dft", "energy_above_hull_meV_per_atom": 0, "magnetic_order": "antiferromagnetic"}, "notes_on_the_results": {"notes": ["Every transition is moved up by 0.96 eV, which makes the least direct gap 3.55 eV, as in HSE06. The band gap in HSE06 is 3.42 eV, and without phonons nothing is absorbed between the two.", "The transition across r²SCAN+U's least direct gap is weak: its Kane energy 2|p|²/m is 0.11 eV, as a mean over polarisations. The first transition at that point whose mean Kane energy is 1 eV or more lies 1.69 eV higher.", "Some polarisation reaches 1 per μm at 3.55 eV, and at 3.63 eV all of them do, a spread of 0.08 eV.", "Up to 11 eV, the mean ε₂, smoothed, has peaks of 8.9 at 5.4 eV and 2.0 at 8.0 eV.", "The order of its spins splits polarisations that the given structure makes alike, so the spread of the onsets is unsure, and the birefringence may owe something to that order."]}, "run_times": {"this_property": ["HSE06 single point with band energies (16 atoms, 48 k-points, bands at 7 k-points, spin-polarised): 26 s on 16 vCPUs (AMD EPYC).", "r²SCAN+U single point with independent-particle optics, 2 runs (16 atoms, 280 k-points, spin-polarised): 30 s (1 k-point for the optics, 43 empty bands) and 7.4 min (58 empty bands) on 16 vCPUs (AMD EPYC).", "Together these used 2.2 vCPU-hours."]}}